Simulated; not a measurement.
{"formula": "Ba2CaSe3", "space_group": "P-3m1", "property": "large polarons", "method": {"name": "r²SCAN+rVV10, by Fröhlich's model and Feynman's solution of it, from the band masses, the Born charges and the vibrations at Γ, with the response to a field in r²SCAN", "program": "dft", "known_error": "In our tests on six simple semiconductors and halides, the electrons' coupling lay within 20% of the value that follows from measurements in five (listed by Devreese, arXiv:cond-mat/0004497) and was half of it in CuCl (whose measured phonon we took from memory), and holes, edges of d or f bands and compounds of Pb, Bi or Po weren't tested."}, "notes": ["Spin–orbit coupling is left out. Where an edge is made of the levels of Se, other than s levels, it can change that carrier's mass severalfold, and the other values change with the mass.", "Masses are in electron masses, at the polar phonons' energy from each band edge, and α is the Fröhlich coupling. The model leaves out short-range forces, which can trap a carrier whatever its α.", "The remaining notes are on the crystal's structure and ground state.", "The gap in r²SCAN+rVV10 is typically 20 to 30% too narrow, by our tests."], "values": {"electron_frohlich_coupling": 1.84, "electron_polaron_binding_meV": 47, "electron_polaron_mass_m_e": 0.61, "hole_frohlich_coupling": 2.11, "hole_polaron_binding_meV": 54, "hole_polaron_mass_m_e": 0.97, "mean_longitudinal_polar_phonon_meV": 25}, "structure": {"cell": {"a": 4.502, "c": 11.091}, "sites": [["Ba", "2d", "1/3", "2/3", 0.322], ["Ca", "1a", 0, 0, 0], ["Se", "1b", 0, 0, 0.5], ["Se", "2d", "1/3", "2/3", 0.856]], "relaxed_in": "r²SCAN+rVV10", "starting_structure": "a calculated one from the Open Quantum Materials Database"}, "ground_state": {"method": "r²SCAN+rVV10", "program": "dft", "energy_above_hull_meV_per_atom": 37, "magnetic_order": "none"}, "notes_on_the_results": {"notes": ["ε∞ is 4.98 and ε₀ is 11.8, and 1/ε∞ − 1/ε₀, as a mean over directions, is 0.116. The longitudinal polar modes that screen most lie between 23 and 28 meV.", "Electrons, at M: the conductivity mass is 0.41, and α uses ⟨√m⟩² = 0.45. Summed over the polar modes, α is 1.84, and with a mean phonon of 25 meV the length √(ħ/2mω) is 18.5 Å. The polaron is bound by 46.6 meV, and its mass is 0.61. With the band's anisotropy, the coupling adds to the polaron's mass, to first order, as α = 2.06 would in a round band. By direction and band, the masses run from about 0.30 to 1.3 or more, so one mass stands for them only roughly.", "Holes, at Γ: the conductivity mass is 0.63, and α uses ⟨√m⟩² = 0.59. Summed over the polar modes, α is 2.11, and with a mean phonon of 25 meV the length √(ħ/2mω) is 16.2 Å. The polaron is bound by 53.6 meV, and its mass is 0.97.", "Each band within 0.12 eV of an edge is calculated out to 0.4 Å⁻¹ from it, and interpolated smoothly between the calculated directions. The conductivity mass is from the carriers' mean squared speed in those bands, by Boltzmann's weights. Their kT is set to two fifths of the phonons' energy, so that a parabolic band's current would be carried at that energy.", "For the coupling and the range of masses, a band is taken as a parabola in each direction, which understates α and the polaron's mass where it flattens further out. Where it doesn't reach the phonons' energy, the parabola is fitted where it comes nearest to that, and is rough. In the coupling, a split-off band counts by its Boltzmann factor at 300 K, or is left out if it's over 0.04 eV away and flat in some direction. A polaron's mass is the conductivity mass times the factor that Feynman's whole solution gives for the ellipsoid that best fits its band."]}, "run_times": {"this_property": ["r²SCAN+rVV10 finite-difference Γ-point phonons with their ground state (6 atoms, 72 k-points): 17 s on 16 vCPUs (Intel Xeon).", "r²SCAN DFPT permittivity and Born charges with their ground state (6 atoms, 72 k-points, further k-points of its own for the field's response): 51 s on 4 vCPUs (AMD EPYC).", "r²SCAN+rVV10 single point with band energies, 2 runs (6 atoms, 50 k-points): 10 s (bands at 98 k-points) and 17 s (bands at 56 k-points) on 4 vCPUs (Intel Xeon).", "Together these used 9.7 vCPU-minutes."]}}